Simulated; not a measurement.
{"formula": "ScRh4CuGa2", "space_group": "P4/mmm", "property": "orbital make-up of the electronic states", "method": {"name": "r²SCAN, with Löwdin's projections of the states", "program": "our DFT code", "known_error": "In our tests on 61 crystals, our DFT code and VASP agreed within 0.05 eV on a centre and 1 point on a share nine times in ten, but another choice of orbitals often changes a share by 10 to 60% of itself, and typically moves a centre by 0.1 eV, or by 0.3 for an early metal's d and 0.7 for a metal's p."}, "notes": ["Our DFT code projects the states on free atoms' orbitals, made orthogonal by Löwdin's method, and our own script averages over energy, so counts and shares are approximate.", "A shell's centre is the mean energy of the middle 80% of its filled states, over all its element's atoms, and its marks are the means around their 10% and 90% points. Its count includes its share of the bonds, so a formally empty shell has one too.", "Energies are from the Fermi level, and states are counted down to −12 eV, or −17 for Sc 3d, Ga 4s and Ga 4p. A shell may have gaps between its marks, so its centre is a mean and needn't be a level. Weight in a distant band can pull a mark far out, and the centre too.", "Densities of states are of both spins, and are converged to about 5%, except beside narrow peaks and in dips. Those at the Fermi level are averaged over about 0.1 eV, so beside a steep edge they take in its tail.", "The rest of the states lies in shells that aren't named, such as most elements' outer s, or in no orbital, as between the atoms. Most metals' empty p shells aren't projected on, so their neighbours' counts and shares take in part of that weight.", "The d shell of Sc is wide enough to take in part of the neighbours' states, so its weight in the filled states and at the Fermi level can be too high."], "structure": {"cell": {"a": 4.279, "c": 6.064}, "sites": [["Sc", "1a", 0, 0, 0], ["Rh", "4i", 0, 0.5, 0.2611], ["Cu", "1d", 0.5, 0.5, 0.5], ["Ga", "1b", 0, 0, 0.5], ["Ga", "1c", 0.5, 0.5, 0]], "relaxed_in": "r²SCAN", "starting_structure": "a calculated one from the Open Quantum Materials Database"}, "values": {"filled_shells": {"Sc 3d": {"electrons_per_atom": 1.8, "centre_eV": -2.74, "lower_mark_eV": -5.7, "upper_mark_eV": -0.8}, "Rh 4d": {"electrons_per_atom": 8.4, "centre_eV": -2.45, "lower_mark_eV": -4.5, "upper_mark_eV": -0.8}, "Cu 3d": {"electrons_per_atom": 9.7, "centre_eV": -2.42, "lower_mark_eV": -4.0, "upper_mark_eV": -0.9}, "Ga 4s": {"electrons_per_atom": 1.2, "centre_eV": -7.08, "lower_mark_eV": -8.5, "upper_mark_eV": -2.0}, "Ga 4p": {"electrons_per_atom": 2.2, "centre_eV": -3.57, "lower_mark_eV": -5.5, "upper_mark_eV": -1.0}}, "states_at_the_fermi_level_per_eV_per_atom": 0.37, "mean_states_per_eV_per_atom_in_ranges_from_the_fermi_level": {"−1.5 to 0 eV": 1.04, "−0.3 to 0 eV": 0.55, "0 to 0.3 eV": 0.29, "0 to 1.5 eV": 0.3}, "shares_at_the_fermi_level_percent": {"Rh 4d": 69, "Ga 4p": 10, "Cu 3d": 9, "Sc 3d": 6, "Ga 4s": 1, "the rest": 5}, "states_at_the_fermi_level_per_eV_per_atom_of_its_element": {"Sc 3d": 0.17, "Rh 4d": 0.51, "Cu 3d": 0.27, "Ga 4s": 0.018, "Ga 4p": 0.14}}, "ground_state": {"method": "r²SCAN", "program": "our DFT code", "energy_above_hull_meV_per_atom": 0, "magnetic_order": "none"}, "notes_on_the_results": {"notes": ["Within 1.5 eV of the Fermi level the density of states, per eV and atom and averaged over about 0.1 eV, is highest (1.75) at −1.45 eV. It stays above half of that from −2.78 to −0.88 eV, which reaches beyond those 1.5 eV. Within 1.5 eV of the Fermi level it is lowest (0.14) at +0.40 eV."]}, "run_times": {"this_property": ["Our DFT code, r²SCAN single point with density of states (8 atoms, 384 k-points, 2,475-point k-mesh for the density of states): 46 s on 4 vCPUs (AMD EPYC)."]}}